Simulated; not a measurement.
{"formula": "NdCrOSe2", "space_group": "C2/m", "property": "orbital make-up of the electronic states", "method": {"name": "r²SCAN, with Löwdin's projections of the states", "program": "our DFT code", "known_error": "In our tests on 61 crystals, our DFT code and VASP agreed within 0.05 eV on a centre and 1 point on a share nine times in ten, but another choice of orbitals often changes a share by 10 to 60% of itself, and typically moves a centre by 0.1 eV, or by 0.3 for an early metal's d and 0.7 for a metal's p."}, "notes": ["Our DFT code projects the states on free atoms' orbitals, made orthogonal by Löwdin's method, and our own script averages over energy, so counts and shares are approximate.", "A shell's centre is the mean energy of the middle 80% of its filled states, over all its element's atoms, and its marks are the means around their 10% and 90% points. Its count includes its share of the bonds, so a formally empty shell has one too.", "What a shell has below the lowest energy that is counted, as in the 2s bands of N, O and F, is left out, so its count can be short.", "Energies are from the Fermi level, and states are counted down to −12 eV. A shell may have gaps between its marks, so its centre is a mean and needn't be a level. Weight in a distant band can pull a mark far out, and the centre too.", "Densities of states are of both spins, and are converged to about 5%, except beside narrow peaks and in dips. Those at the Fermi level are averaged over about 0.1 eV, so beside a steep edge they take in its tail.", "The rest of the states lies in shells that aren't named, such as most elements' outer s, or in no orbital, as between the atoms. Most metals' empty p shells aren't projected on, so their neighbours' counts and shares take in part of that weight.", "The d shell of Nd is wide enough to take in part of the neighbours' states, so its weight in the filled states and at the Fermi level can be too high.", "These states are calculated without spin–orbit coupling, which would split Se 4p.", "The remaining notes are on the crystal's structure and ground state.", "Nd is calculated as trivalent, with its 4f electrons held in the core, so their moment and levels are left out. Its PAW file is pslibrary's, regenerated with an added f projector that was set by agreement with VASP.", "r²SCAN can give a metal moments that are too large, or that the real one lacks, and can choose the wrong order."], "caution": "The crystal's structure or ground state is in some doubt; see the notes after the results.", "structure": {"cell": {"a": 11.726, "b": 3.841, "c": 8.253, "beta": 90.38}, "sites": [["Nd", "4i", 0.2291, 0, 0.3052], ["Cr", "2a", 0, 0, 0], ["Cr", "2d", 0, 0.5, 0.5], ["O", "4i", 0.3354, 0, 0.5574], ["Se", "4i", 0.0469, 0, 0.699], ["Se", "4i", 0.3597, 0, 0.9707]], "relaxed_in": "r²SCAN", "starting_structure": "a calculated one from the Open Quantum Materials Database"}, "values": {"filled_shells": {"Nd 5d": {"electrons_per_atom": 1.4, "centre_eV": -4.13, "lower_mark_eV": -5.8, "upper_mark_eV": -1.9}, "Cr 3d": {"electrons_per_atom": 4.5, "centre_eV": -2.78, "lower_mark_eV": -5.0, "upper_mark_eV": -1.5}, "O 2p": {"electrons_per_atom": 4.9, "centre_eV": -4.51, "lower_mark_eV": -5.8, "upper_mark_eV": -2.5}, "Se 4p": {"electrons_per_atom": 4.6, "centre_eV": -3.35, "lower_mark_eV": -5.4, "upper_mark_eV": -1.5}}, "states_at_the_fermi_level_per_eV_per_atom": 0.064, "mean_states_per_eV_per_atom_in_ranges_from_the_fermi_level": {"−1.5 to 0 eV": 0.21, "−0.3 to 0 eV": 0.031, "0 to 0.3 eV": 0.093, "0 to 1.5 eV": 0.22}, "shares_at_the_fermi_level_percent": {"Cr 3d": 57, "Se 4p": 28, "Nd 5d": 4, "O 2p": 1, "the rest": 10}, "states_at_the_fermi_level_per_eV_per_atom_of_its_element": {"Nd 5d": 0.014, "Cr 3d": 0.18, "O 2p": 0.002, "Se 4p": 0.046}}, "ground_state": {"method": "r²SCAN", "program": "our DFT code", "energy_above_hull_meV_per_atom": 0, "magnetic_order_without_4f_moments": "antiferromagnetic", "kind_of_order_is_decided_in_this_method": false}, "notes_on_the_results": {"notes": ["Within 1.5 eV of the Fermi level the density of states, per eV and atom and averaged over about 0.1 eV, is highest (0.76) at the lower end of that range. Within 1.5 eV of the Fermi level it is lowest (0.031) at −0.15 eV.", "The remaining notes are on the crystal's structure and ground state.", "The magnetic order is undecided, since the lowest states are too close to rank with confidence.", "The ground state's bands, in r²SCAN, touch or overlap only slightly, and that functional can close a real gap."]}, "run_times": {"this_property": ["Our DFT code, r²SCAN single point with density of states (20 atoms, 135 k-points, 816-point k-mesh for the density of states, spin-polarised): 1.7 min on 16 vCPUs (AMD EPYC)."]}}